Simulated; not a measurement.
{"formula": "Er(OH)2Cl", "space_group": "P2_1/m", "property": "effective masses", "method": {"name": "r²SCAN+rVV10 without spin–orbit coupling or phonons, as the bare bands' conductivity masses, averaged over each edge's carriers at 300 K", "program": "Our DFT code and BoltzTraP2 26.3.1", "known_error": "We have no test with 4f electrons in the core, and in our tests against HSE06 with spin–orbit coupling, r²SCAN's mean masses were 8% off for the electrons of 12 semiconductors and 13% off for the holes of nine, which were mostly too light."}, "notes": ["The layers lie in the ab plane.", "A carrier's mass is the harmonic mean over directions.", "The distance to the next band is the least at one k-point, among the states within 0.1 eV of the edge.", "Real 4f levels, which are left out, can lie within the gap, and then take the place of a band edge.", "The remaining notes are on the crystal's structure and ground state.", "Er is calculated as trivalent, with its 4f electrons held in the core, so their moment and levels are left out. Its PAW file is pslibrary's, regenerated with an added f projector that was set by agreement with VASP.", "The gap in r²SCAN+rVV10 is usually too narrow, but the 4f levels that are left out, above all Pr's and Tb's, can really lie inside a wide gap, and make the real one narrower still."], "structure": {"cell": {"a": 6.113, "b": 3.544, "c": 6.541, "beta": 106.14}, "sites": [["Er", "2e", 0.2162, 0.25, 0.3892], ["O", "2e", 0.0476, 0.25, 0.6609], ["O", "2e", 0.6044, 0.25, 0.4085], ["H", "2e", 0.1425, 0.25, 0.8067], ["H", "2e", 0.6247, 0.25, 0.2668], ["Cl", "2e", 0.7298, 0.25, 0.9275]], "relaxed_in": "r²SCAN+rVV10", "starting_structure": "a measured one from the Crystallography Open Database"}, "values": {"electron_mass_mₑ": 1.0, "electron_masses_by_direction_mₑ": {"at 11° from [10−1]": 1.8, "across that direction": 0.82}, "electron_mass_within_layers_mₑ": 1.1, "electron_density_of_states_mass_mₑ": 1.0, "effective_density_of_conduction_states_at_300_K_per_cm3": 2.6e+19, "conduction_bottom_at": "Γ", "distance_to_the_next_conduction_band_eV": 0.75, "hole_mass_mₑ": 1.5, "hole_masses_by_direction_mₑ": {"at 7° from a": 0.72, "at 7° from the normal to the ab plane": 3.5, "along b": 3.9}, "hole_mass_within_layers_mₑ": 1.2, "hole_density_of_states_mass_mₑ": 2.1, "effective_density_of_valence_states_at_300_K_per_cm3": 7.4e+19, "valence_top_at": "Γ", "distance_to_the_next_valence_band_eV": 0.15}, "ground_state": {"method": "r²SCAN+rVV10", "program": "our DFT code", "energy_above_hull_meV_per_atom": 0, "magnetic_order_without_4f_moments": "none"}, "run_times": {"this_property": ["Our DFT code, r²SCAN+rVV10 single point with band energies, 5 runs (12 atoms, 72 k-points): from 6 s (bands at 113 k-points) to 8 s (bands at 320 k-points) on 16 vCPUs (AMD EPYC), summing to 35 s.", "BoltzTraP2, band interpolation and Boltzmann transport (12 atoms, 3 bands, 625 irreducible k-points): 9 s on 4 vCPUs (AMD EPYC).", "Together these used 9.9 vCPU-minutes."]}}